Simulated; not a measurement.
{"material": "Cu(001) on TiN(110) (rock salt structure)", "family": "metal films on conducting carbides and nitrides", "design": {"metal": "Cu(001)", "substrate": "TiN(110)"}, "interface": "Cu(001) on TiN(110) (rock salt structure)", "metal_structure": "fcc", "model": "A clean film on a clean face, at 0 K. It is strained to a common cell with at least six of its atoms to a layer, and never to a smaller one or a multiple of that, even where the two lattices match, so it usually meets the face at many different sites. The work of adhesion is the work to part them, or twice the metal's surface energy if that is less. The contact angle follows from it by the Young–Dupré equation.", "method": "r²SCAN+rVV10 with PAW at 450 eV, in the DFT code. The learned potential PET-MAD searched for the face's reconstruction and the film's placing, and DFT relaxed the lowest that it found, with the ceramic's lower half held and the film's outer layers rigid. There is no dipole correction. Each material's crystal and surface energy, and an insulator's band edges, were calculated once beforehand, and aren't among this design's timed runs.", "check_against_measurements": {"summary": "The work of adhesion was compared with published wetting, mostly read at second hand (Samsonov 1980, Xiao 1996, Nicholas 1998, Frage 2002, and others). Nearly all is of liquid drops, whose works were divided by 0.78, the median ratio of the liquids' measured tensions to the calculated surface energies. Only six pairs on these crystals were scored, too few for a verdict. Changes between Ag, Cu, Co and Ni on TiN were 0.89 J/m² off, against 1.68 for predicting none. The one change of substrate was 2.7 J/m² off, against a single doubtful angle for Co on ZrN, so the least change is supported only for a change of metal. On TiN and TiC, Ag, Cu, Co and Sn came out 0.5 to 1.2 J/m² too high. Pairs that reacted in the laboratory or were disputed were left out, though some are allowed here, such as Co on TiC. The angle was not scored, and the height is unchecked. Those six are all on the rock salt structure. Two that were found later, Cu on Mo₂C and Ag on Ti₂SnC, were missed by 0.1 and 0.2 J/m². The second was calculated to wet fully, so its value is just twice silver's surface energy. The other structures are unchecked, as are films of Sb, Bi and compounds.", "properties": {"work of adhesion": {"bar": "missed, with an error in a change of 1.30 J/m² where at most 0.45 was allowed, on 4 independent changes where 8 were needed", "least_change_taken_as_resolved": "1.5 J/m²"}}}, "work_of_adhesion_J_per_m2": 2.93, "work_to_part_J_per_m2": 2.93, "work_to_part_before_sides_relax_J_per_m2": 3.27, "work_to_part_by_PET_MAD_J_per_m2": 2.63, "given_back_as_sides_relax_J_per_m2": {"film": 0.22, "ceramic": 0.12}, "contact_angle_degrees": 63, "metal_surface_energy_J_per_m2": 2.02, "ceramic_surface_energy_mean_of_both_faces_J_per_m2": 3.23, "first_layer_above_highest_ceramic_atom_angstrom": 2.07, "first_layer_to_nearest_ceramic_atom": {"Cu–Ti": {"least_angstrom": 2.56, "mean_angstrom": 2.68, "film_atoms": 6, "film_atoms_near_the_least": 6, "near_means_within_angstrom": 0.35}, "Cu–N": {"least_angstrom": 1.98, "mean_angstrom": 2.58, "film_atoms": 6, "film_atoms_near_the_least": 3, "near_means_within_angstrom": 0.35}}, "in_the_top_angstrom_of_a_cell_of_the_bare_face": "1 N and 1 Ti", "area_angstrom2": 37.9, "film_principal_strains": [0.0276, -0.0312], "angle_as_laid_between_film_shortest_in_plane_bond_and_face_shortest_repeat_degrees": 35.3, "k_mesh": [5, 4, 1], "structure_relaxed_by_PET_MAD": {"cell_angstrom": [[2.988, 4.225, 0.0], [-5.975, 4.225, 0.0], [0.0, 0.0, 25.978]], "elements": ["Ti", "Ti", "Ti", "N", "N", "N", "Ti", "Ti", "Ti", "N", "N", "N", "Ti", "Ti", "Ti", "N", "N", "N", "Ti", "Ti", "Ti", "N", "N", "N", "Ti", "Ti", "Ti", "N", "N", "N", "Ti", "Ti", "Ti", "N", "N", "N", "Cu", "Cu", "Cu", "Cu", "Cu", "Cu", "Cu", "Cu", "Cu", "Cu", "Cu", "Cu", "Cu", "Cu", "Cu", "Cu", "Cu", "Cu", "Cu", "Cu", "Cu", "Cu", "Cu", "Cu"], "positions_angstrom": [[-1.494, 6.337, 5.639], [-4.482, 6.337, 5.639], [-1.494, 2.112, 5.639], [-1.494, 4.226, 5.5], [-4.482, 4.226, 5.5], [1.494, 4.226, 5.5], [-2.988, 4.225, 6.86], [2.987, 4.225, 6.86], [-0.001, 4.225, 6.86], [-2.988, 6.338, 6.949], [-0.0, 2.112, 6.949], [-0.0, 6.338, 6.949], [-1.494, 6.338, 8.447], [1.494, 2.113, 8.447], [-1.494, 2.113, 8.447], [-1.494, 4.225, 8.447], [-4.482, 4.225, 8.447], [1.494, 4.225, 8.447], [-2.988, 4.225, 9.96], [-0.003, 0.002, 9.957], [-0.003, 4.229, 9.96], [-2.987, 6.338, 9.945], [-0.0, 2.115, 9.945], [-2.987, 2.114, 9.949], [-1.504, 6.33, 11.511], [1.49, 2.114, 11.508], [-1.487, 2.121, 11.513], [-1.495, 4.224, 11.476], [-4.482, 4.221, 11.466], [1.491, 4.228, 11.468], [-2.994, 4.2, 12.864], [-2.988, 8.451, 12.834], [0.001, 4.249, 12.865], [-2.996, 6.322, 12.864], [0.009, 2.131, 12.871], [-2.988, 2.112, 12.886], [-3.2, 6.123, 14.825], [-1.515, 4.222, 15.127], [-5.749, 6.583, 14.839], [-1.726, 8.171, 15.078], [-0.01, 6.328, 14.882], [-4.22, 8.749, 15.092], [-3.725, 7.32, 16.918], [-1.654, 6.083, 16.817], [0.172, 4.461, 16.884], [-5.26, 5.326, 16.92], [-3.178, 3.958, 16.901], [-1.352, 2.346, 16.812], [-3.494, 5.622, 18.697], [-1.502, 4.214, 18.697], [-5.485, 7.03, 18.697], [-2.0, 7.734, 18.697], [-0.008, 6.326, 18.697], [-3.992, 9.143, 18.697], [-3.743, 7.382, 20.478], [-1.751, 5.974, 20.478], [0.241, 4.566, 20.478], [-5.236, 5.27, 20.478], [-3.245, 3.862, 20.478], [-1.253, 2.453, 20.478]]}, "structure_relaxed_by_DFT": {"cell_angstrom": [[2.988, 4.225, 0.0], [-5.975, 4.225, 0.0], [0.0, 0.0, 25.978]], "elements": ["Ti", "Ti", "Ti", "N", "N", "N", "Ti", "Ti", "Ti", "N", "N", "N", "Ti", "Ti", "Ti", "N", "N", "N", "Ti", "Ti", "Ti", "N", "N", "N", "Ti", "Ti", "Ti", "N", "N", "N", "Ti", "Ti", "Ti", "N", "N", "N", "Cu", "Cu", "Cu", "Cu", "Cu", "Cu", "Cu", "Cu", "Cu", "Cu", "Cu", "Cu", "Cu", "Cu", "Cu", "Cu", "Cu", "Cu", "Cu", "Cu", "Cu", "Cu", "Cu", "Cu"], "positions_angstrom": [[-1.494, 6.337, 5.639], [-4.482, 6.337, 5.639], [-1.494, 2.112, 5.639], [-1.494, 4.226, 5.5], [-4.482, 4.226, 5.5], [1.494, 4.226, 5.5], [-2.988, 4.225, 6.86], [2.987, 4.225, 6.86], [-0.001, 4.225, 6.86], [-2.988, 6.338, 6.949], [-0.0, 2.112, 6.949], [-0.0, 6.338, 6.949], [-1.494, 6.338, 8.447], [1.494, 2.113, 8.447], [-1.494, 2.113, 8.447], [-1.494, 4.225, 8.447], [-4.482, 4.225, 8.447], [1.494, 4.225, 8.447], [-2.989, 4.221, 9.977], [-0.0, -0.002, 9.975], [-0.0, 4.225, 9.976], [-2.988, 6.334, 9.941], [-0.001, 2.112, 9.941], [-2.988, 2.11, 9.944], [-1.507, 6.327, 11.492], [1.492, 2.11, 11.489], [-1.485, 2.118, 11.492], [-1.496, 4.222, 11.469], [-4.481, 4.219, 11.46], [1.49, 4.225, 11.46], [-2.994, 4.193, 12.859], [-2.989, 8.448, 12.842], [0.002, 4.25, 12.858], [-2.993, 6.318, 12.862], [0.003, 2.125, 12.863], [-2.989, 2.109, 12.876], [-3.259, 6.036, 14.803], [-1.504, 4.216, 15.091], [-5.723, 6.626, 14.805], [-1.789, 8.076, 15.074], [-0.006, 6.327, 14.851], [-4.2, 8.802, 15.074], [-3.732, 7.333, 16.847], [-1.673, 6.075, 16.763], [0.175, 4.482, 16.82], [-5.245, 5.326, 16.846], [-3.178, 3.949, 16.822], [-1.33, 2.358, 16.767], [-3.494, 5.623, 18.605], [-1.502, 4.215, 18.605], [-5.485, 7.032, 18.605], [-2.0, 7.736, 18.605], [-0.008, 6.327, 18.605], [-3.992, 9.144, 18.605], [-3.743, 7.384, 20.385], [-1.751, 5.975, 20.385], [0.241, 4.567, 20.385], [-5.236, 5.271, 20.385], [-3.245, 3.863, 20.385], [-1.253, 2.454, 20.385]]}, "run_times": ["search of a film's placings with PET-MAD (60 atoms): 49 s on 16 vCPUs (AMD EPYC).", "r²SCAN+rVV10 relaxation of a slab, 5 runs (24 to 60 atoms): 63 to 320 s each on 16 vCPUs (AMD EPYC, Intel Xeon)."]}